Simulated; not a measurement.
{"series": "Wet etching of Si(AsH₂)(SiH₃)(OH)–SiH₃, with 3 further water molecules", "what_changes": "the etchant", "about": "These values are gathered from the members' own records, and the series may have further members that aren't given here. A pair of members is compared in the methods that have both. The methods disagree on it if two put it in opposite orders, each by more than any stated margin, and it's otherwise too close to tell if one is within that margin. Signs are counted likewise. A percentage is null where the mean size is within the margin. Agreement between methods doesn't show that they're right.", "quantities": [{"quantity": "the free-energy barrier at 25 °C, in kJ/mol, as the largest rise from the separate reactants, their complex or an intermediate", "methods_and_checks": ["Each cluster is a free molecule, whose name gives the bond that breaks after a dash, or as atoms 1 and 2 of its SMILES, and one step's rate isn't a film's etch rate. The functionals' values are def2-TZVPD single points by PySCF 2.15.1, in SMD water unless another continuum is named, on B3LYP-D4's structures, which a learned potential proposed, and with B3LYP-D4's vibrations. Any CCSD(T) is Psi4 1.11's DLPNO, with MP2's correction to the basis limit and ωB97M-V's solvation. The separate reactants are the cluster alone, and the etchant with its waters, each at 1 mol/L but for water, which is pure. Every method's barrier is along the path whose top is the lowest found by ωB97M-V, though it may start from a minimum beside that path, and every method's highest free energy is on that same path, which needn't be the lowest by the other methods. These calculations missed their check against measurements. ωB97M-V's barriers are 13 kJ/mol (17%) off on average for molecules in water, and order 49 of 53 clearly different pairs rightly, but its differences are about as far off as the measured ones are large. Against films' etch rates it's 27 kJ/mol (30%) off for Si, Ge and their compounds, and 44 (54%) too low for metals' oxides. It orders only 24 of 35 clear pairs of films rightly, and wrongly makes nitride faster than silica in dilute HF, and Ge slower than Si in H₂O₂.", {"for": ["OH⁻"], "about": "Water's own path also runs in such a bath, so a barrier above water's doesn't mean that this etchant slows the step."}, {"for": ["H₂O₂, as an oxidant", "HO₂⁻, as an oxidant", "peracetic acid, as an oxidant"], "about": "In our oxidations by peroxides, ωB97M-V is on average 14 kJ/mol (about 12% of the barrier) above CCSD(T) at 100 highest saddles whose O–O is over 1.7 Å, by up to 49, but on average level with it at 292 shorter ones. So a barrier with a long O–O is probably too high, and its choice between two mechanisms with unlike O–O lengths is unreliable."}, {"for": ["H₂O₂, as an oxidant", "HO₂⁻, as an oxidant", "peracetic acid, as an oxidant"], "about": "The products' complex is the lowest oxidised form that was found, which may lie further steps beyond the last saddle."}], "members": [{"member": "water", "note": "Direct.", "ωB97M-V": 109.0, "PBE0-D3(BJ)": 107.6, "r²SCAN-D4": 105.9, "LC-ωPBE-D3(BJ)": 122.4, "ωB97M-V in C-PCM": 119.9}, {"member": "OH⁻", "note": "Associative.", "ωB97M-V": 54.6, "PBE0-D3(BJ)": 61.3, "r²SCAN-D4": 56.2, "LC-ωPBE-D3(BJ)": 59.6, "ωB97M-V in C-PCM": 49.5}, {"member": "HF", "note": "Associative.", "ωB97M-V": 94.4, "PBE0-D3(BJ)": 97.9, "r²SCAN-D4": 97.0, "LC-ωPBE-D3(BJ)": 111.7, "ωB97M-V in C-PCM": 107.6}, {"member": "F⁻", "note": "Associative.", "ωB97M-V": 66.5, "PBE0-D3(BJ)": 76.5, "r²SCAN-D4": 71.9, "LC-ωPBE-D3(BJ)": 91.6, "ωB97M-V in C-PCM": 57.8}, {"member": "HF₂⁻", "note": "Associative.", "ωB97M-V": 81.4, "PBE0-D3(BJ)": 83.4, "r²SCAN-D4": 78.4, "LC-ωPBE-D3(BJ)": 103.0, "ωB97M-V in C-PCM": 75.8}, {"member": "H₂O₂, as an oxidant", "note": "Oxidation in several steps.", "ωB97M-V": 93.0, "PBE0-D3(BJ)": 83.7, "r²SCAN-D4": 66.3, "LC-ωPBE-D3(BJ)": 110.7, "ωB97M-V in C-PCM": 90.9}, {"member": "HO₂⁻, as an oxidant", "note": "Oxidation in several steps.", "ωB97M-V": 32.3, "PBE0-D3(BJ)": 42.2, "r²SCAN-D4": 36.9, "LC-ωPBE-D3(BJ)": 52.7, "ωB97M-V in C-PCM": 28.3}, {"member": "peracetic acid, as an oxidant", "note": "Oxidation in several steps.", "ωB97M-V": 87.0, "PBE0-D3(BJ)": 76.5, "r²SCAN-D4": 65.5, "LC-ωPBE-D3(BJ)": 103.7, "ωB97M-V in C-PCM": 92.5}], "agreement": {"margin": 4.0, "all methods": {"on_each_member's_sign": {"agree": 8, "disagree": 0}, "on_each_pair's_order": {"agree": 22, "disagree": 4, "too_close_to_tell": 2}}, "PBE0-D3(BJ) against ωB97M-V": {"on_each_member's_sign": {"agree": 8, "disagree": 0}, "on_each_pair's_order": {"agree": 24, "disagree": 1, "too_close_to_tell": 3}, "mean_difference": 1.36, "mean_absolute_difference_as_percent_of_the_mean_size": 8.6, "mean_absolute_difference_in_changes_between_members_as_percent_of_their_mean_size": 32.3}, "r²SCAN-D4 against ωB97M-V": {"on_each_member's_sign": {"agree": 8, "disagree": 0}, "on_each_pair's_order": {"agree": 22, "disagree": 4, "too_close_to_tell": 2}, "mean_difference": -5.01, "mean_absolute_difference_as_percent_of_the_mean_size": 11.1, "mean_absolute_difference_in_changes_between_members_as_percent_of_their_mean_size": 45.9}, "LC-ωPBE-D3(BJ) against ωB97M-V": {"on_each_member's_sign": {"agree": 8, "disagree": 0}, "on_each_pair's_order": {"agree": 26, "disagree": 0, "too_close_to_tell": 2}, "mean_difference": 17.1, "mean_absolute_difference_as_percent_of_the_mean_size": 22.2, "mean_absolute_difference_in_changes_between_members_as_percent_of_their_mean_size": 23.5}, "ωB97M-V in C-PCM against ωB97M-V": {"on_each_member's_sign": {"agree": 8, "disagree": 0}, "on_each_pair's_order": {"agree": 26, "disagree": 0, "too_close_to_tell": 2}, "mean_difference": 0.512, "mean_absolute_difference_as_percent_of_the_mean_size": 8.9, "mean_absolute_difference_in_changes_between_members_as_percent_of_their_mean_size": 32.8}}}, {"quantity": "the path's highest free energy above the separate reactants at 25 °C, in kJ/mol", "methods_and_checks": ["Each cluster is a free molecule, whose name gives the bond that breaks after a dash, or as atoms 1 and 2 of its SMILES, and one step's rate isn't a film's etch rate. The functionals' values are def2-TZVPD single points by PySCF 2.15.1, in SMD water unless another continuum is named, on B3LYP-D4's structures, which a learned potential proposed, and with B3LYP-D4's vibrations. Any CCSD(T) is Psi4 1.11's DLPNO, with MP2's correction to the basis limit and ωB97M-V's solvation. The separate reactants are the cluster alone, and the etchant with its waters, each at 1 mol/L but for water, which is pure. Every method's barrier is along the path whose top is the lowest found by ωB97M-V, though it may start from a minimum beside that path, and every method's highest free energy is on that same path, which needn't be the lowest by the other methods. These calculations missed their check against measurements. ωB97M-V's barriers are 13 kJ/mol (17%) off on average for molecules in water, and order 49 of 53 clearly different pairs rightly, but its differences are about as far off as the measured ones are large. Against films' etch rates it's 27 kJ/mol (30%) off for Si, Ge and their compounds, and 44 (54%) too low for metals' oxides. It orders only 24 of 35 clear pairs of films rightly, and wrongly makes nitride faster than silica in dilute HF, and Ge slower than Si in H₂O₂.", {"for": ["OH⁻"], "about": "Water's own path also runs in such a bath, so a barrier above water's doesn't mean that this etchant slows the step."}, {"for": ["H₂O₂, as an oxidant", "HO₂⁻, as an oxidant", "peracetic acid, as an oxidant"], "about": "In our oxidations by peroxides, ωB97M-V is on average 14 kJ/mol (about 12% of the barrier) above CCSD(T) at 100 highest saddles whose O–O is over 1.7 Å, by up to 49, but on average level with it at 292 shorter ones. So a barrier with a long O–O is probably too high, and its choice between two mechanisms with unlike O–O lengths is unreliable."}, {"for": ["H₂O₂, as an oxidant", "HO₂⁻, as an oxidant", "peracetic acid, as an oxidant"], "about": "The products' complex is the lowest oxidised form that was found, which may lie further steps beyond the last saddle."}], "members": [{"member": "water", "ωB97M-V": 109.0, "PBE0-D3(BJ)": 107.6, "r²SCAN-D4": 105.9, "LC-ωPBE-D3(BJ)": 122.4, "ωB97M-V in C-PCM": 119.9}, {"member": "OH⁻", "ωB97M-V": 40.9, "PBE0-D3(BJ)": 45.6, "r²SCAN-D4": 37.3, "LC-ωPBE-D3(BJ)": 48.9, "ωB97M-V in C-PCM": 32.2}, {"member": "HF", "ωB97M-V": 94.4, "PBE0-D3(BJ)": 97.9, "r²SCAN-D4": 97.0, "LC-ωPBE-D3(BJ)": 111.7, "ωB97M-V in C-PCM": 107.6}, {"member": "F⁻", "ωB97M-V": 66.5, "PBE0-D3(BJ)": 76.5, "r²SCAN-D4": 71.9, "LC-ωPBE-D3(BJ)": 91.6, "ωB97M-V in C-PCM": 57.8}, {"member": "HF₂⁻", "ωB97M-V": 81.4, "PBE0-D3(BJ)": 83.4, "r²SCAN-D4": 78.4, "LC-ωPBE-D3(BJ)": 103.0, "ωB97M-V in C-PCM": 75.8}, {"member": "H₂O₂, as an oxidant", "ωB97M-V": 93.0, "PBE0-D3(BJ)": 83.7, "r²SCAN-D4": 66.3, "LC-ωPBE-D3(BJ)": 110.7, "ωB97M-V in C-PCM": 90.9}, {"member": "HO₂⁻, as an oxidant", "ωB97M-V": 32.3, "PBE0-D3(BJ)": 38.2, "r²SCAN-D4": 31.0, "LC-ωPBE-D3(BJ)": 52.7, "ωB97M-V in C-PCM": 24.0}, {"member": "peracetic acid, as an oxidant", "ωB97M-V": 87.0, "PBE0-D3(BJ)": 76.5, "r²SCAN-D4": 65.5, "LC-ωPBE-D3(BJ)": 103.7, "ωB97M-V in C-PCM": 92.5}], "agreement": {"margin": 4.0, "all methods": {"on_each_member's_sign": {"agree": 8, "disagree": 0}, "on_each_pair's_order": {"agree": 21, "disagree": 4, "too_close_to_tell": 3}}, "PBE0-D3(BJ) against ωB97M-V": {"on_each_member's_sign": {"agree": 8, "disagree": 0}, "on_each_pair's_order": {"agree": 24, "disagree": 1, "too_close_to_tell": 3}, "mean_difference": 0.613, "mean_absolute_difference_as_percent_of_the_mean_size": 7.8, "mean_absolute_difference_in_changes_between_members_as_percent_of_their_mean_size": 26.9}, "r²SCAN-D4 against ωB97M-V": {"on_each_member's_sign": {"agree": 8, "disagree": 0}, "on_each_pair's_order": {"agree": 22, "disagree": 4, "too_close_to_tell": 2}, "mean_difference": -6.4, "mean_absolute_difference_as_percent_of_the_mean_size": 11.1, "mean_absolute_difference_in_changes_between_members_as_percent_of_their_mean_size": 39.6}, "LC-ωPBE-D3(BJ) against ωB97M-V": {"on_each_member's_sign": {"agree": 8, "disagree": 0}, "on_each_pair's_order": {"agree": 25, "disagree": 0, "too_close_to_tell": 3}, "mean_difference": 17.5, "mean_absolute_difference_as_percent_of_the_mean_size": 23.2, "mean_absolute_difference_in_changes_between_members_as_percent_of_their_mean_size": 19.4}, "ωB97M-V in C-PCM against ωB97M-V": {"on_each_member's_sign": {"agree": 8, "disagree": 0}, "on_each_pair's_order": {"agree": 26, "disagree": 0, "too_close_to_tell": 2}, "mean_difference": -0.475, "mean_absolute_difference_as_percent_of_the_mean_size": 10.4, "mean_absolute_difference_in_changes_between_members_as_percent_of_their_mean_size": 33.3}}}, {"quantity": "the free energy of the whole reaction with the neutral reagent, between separate molecules with no explicit water at 25 °C, in kJ/mol", "methods_and_checks": ["Each cluster is a free molecule, whose name gives the bond that breaks after a dash, or as atoms 1 and 2 of its SMILES, and one step's rate isn't a film's etch rate. The functionals' values are def2-TZVPD single points by PySCF 2.15.1, in SMD water unless another continuum is named, on B3LYP-D4's structures, which a learned potential proposed, and with B3LYP-D4's vibrations. Any CCSD(T) is Psi4 1.11's DLPNO, with MP2's correction to the basis limit and ωB97M-V's solvation. The separate reactants are the cluster alone, and the etchant with its waters, each at 1 mol/L but for water, which is pure.", "Against eight measured equilibria, ωB97M-V's net reactions are 28 kJ/mol (109%) too favourable for the four in which HF replaces a borate's OH, and 6 (47%) off on average for the rest.", {"for": ["HF"], "about": "Against the NBS tables (Wagman et al., J. Phys. Chem. Ref. Data 11, Suppl. 2, 1982), ωB97M-V in SMD hydrates a lone HF 14 kJ/mol (43%) too weakly, and a water 4 kJ/mol (16%) too strongly, which by itself makes the side with HF too high."}], "members": [{"member": "water", "ωB97M-V": -105.9, "PBE0-D3(BJ)": -82.8, "r²SCAN-D4": -97.8, "LC-ωPBE-D3(BJ)": -91.2, "CCSD(T)": -98.9, "ωB97M-V in C-PCM": -110.7}, {"member": "HF", "ωB97M-V": -140.8, "PBE0-D3(BJ)": -115.4, "r²SCAN-D4": -134.1, "LC-ωPBE-D3(BJ)": -123.8, "CCSD(T)": -133.2, "ωB97M-V in C-PCM": -141.6}, {"member": "H₂O₂, as an oxidant", "ωB97M-V": -522.8, "PBE0-D3(BJ)": -494.9, "r²SCAN-D4": -509.8, "LC-ωPBE-D3(BJ)": -511.7, "CCSD(T)": -531.1, "ωB97M-V in C-PCM": -525.1}, {"member": "peracetic acid, as an oxidant", "ωB97M-V": -526.2, "PBE0-D3(BJ)": -495.9, "r²SCAN-D4": -503.7, "LC-ωPBE-D3(BJ)": -516.0, "CCSD(T)": -531.7, "ωB97M-V in C-PCM": -526.5}], "agreement": {"margin": 4.0, "all methods": {"on_each_member's_sign": {"agree": 4, "disagree": 0}, "on_each_pair's_order": {"agree": 5, "disagree": 1}}, "PBE0-D3(BJ) against ωB97M-V": {"on_each_member's_sign": {"agree": 4, "disagree": 0}, "on_each_pair's_order": {"agree": 5, "disagree": 0, "too_close_to_tell": 1}, "mean_difference": 26.7, "mean_absolute_difference_as_percent_of_the_mean_size": 8.2, "mean_absolute_difference_in_changes_between_members_as_percent_of_their_mean_size": 1.5}, "r²SCAN-D4 against ωB97M-V": {"on_each_member's_sign": {"agree": 4, "disagree": 0}, "on_each_pair's_order": {"agree": 5, "disagree": 0, "too_close_to_tell": 1}, "mean_difference": 12.6, "mean_absolute_difference_as_percent_of_the_mean_size": 3.9, "mean_absolute_difference_in_changes_between_members_as_percent_of_their_mean_size": 3.2}, "LC-ωPBE-D3(BJ) against ωB97M-V": {"on_each_member's_sign": {"agree": 4, "disagree": 0}, "on_each_pair's_order": {"agree": 5, "disagree": 0, "too_close_to_tell": 1}, "mean_difference": 13.3, "mean_absolute_difference_as_percent_of_the_mean_size": 4.1, "mean_absolute_difference_in_changes_between_members_as_percent_of_their_mean_size": 1.5}, "CCSD(T) against ωB97M-V": {"on_each_member's_sign": {"agree": 4, "disagree": 0}, "on_each_pair's_order": {"agree": 5, "disagree": 0, "too_close_to_tell": 1}, "mean_difference": 0.2, "mean_absolute_difference_as_percent_of_the_mean_size": 2.2, "mean_absolute_difference_in_changes_between_members_as_percent_of_their_mean_size": 3.7}, "ωB97M-V in C-PCM against ωB97M-V": {"on_each_member's_sign": {"agree": 4, "disagree": 0}, "on_each_pair's_order": {"agree": 5, "disagree": 0, "too_close_to_tell": 1}, "mean_difference": -2.05, "mean_absolute_difference_as_percent_of_the_mean_size": 0.6, "mean_absolute_difference_in_changes_between_members_as_percent_of_their_mean_size": 0.9}}}]}